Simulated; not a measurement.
{"formula": "ThZnPN", "space_group": "R-3m", "property": "spin–orbit splittings at the band edges", "method": {"name": "r²SCAN with spin–orbit coupling", "program": "dft", "known_error": "In our tests on 11 semiconductors with no atom heavier than tellurium, r²SCAN's split-off energies were typically 5% under the measured ones (in Carrier and Wei, arXiv:cond-mat/0403409), while its gaps are usually too narrow, and its spin splittings have had only one test against measurement (Sakano et al., arXiv:1205.3005)."}, "notes": ["The bands, and so the gap, were made self-consistent with spin–orbit coupling, with no atom moved.", "The crystal has an inversion, which with time reversal keeps every level twofold, so no band's spins are split.", "Coordinates of k are in the reciprocal axes of the conventional cell.", "The remaining notes are on the crystal's structure and ground state.", "The gap in r²SCAN is typically 20 to 30% too narrow, by our tests."], "values": {"r²SCAN_gap_without_the_coupling_eV": 1.34, "r²SCAN_gap_with_the_coupling_eV": 1.31, "valence_top_at": "zone-boundary point k = (0, 0, 1.5)", "conduction_bottom_at": "Γ", "valence_spin_splitting_meV": 0, "valence_spin_splitting_coefficient_α_eV_Å": 0, "conduction_spin_splitting_meV": 0, "conduction_spin_splitting_coefficient_α_eV_Å": 0}, "structure": {"cell": {"a": 4.008, "c": 31.432}, "sites": [["Th", "6c", 0, 0, 0.1199], ["Zn", "6c", 0, 0, 0.3039], ["P", "6c", 0, 0, 0.3846], ["N", "6c", 0, 0, 0.1954]], "relaxed_in": "r²SCAN", "starting_structure": "a calculated one from the Alexandria database"}, "ground_state": {"method": "r²SCAN", "program": "dft", "energy_above_hull_meV_per_atom": 0, "magnetic_order": "none"}, "notes_on_the_results": {"notes": ["Without the coupling, neither edge is a threefold level that lies clear of the other bands, so no split-off energy is given."]}, "run_times": {"this_property": ["r²SCAN+SOC single point with band energies (8 atoms, 100 k-points, with a search for the band edges over many further k-points): 19 s on 16 vCPUs (Intel Xeon)."]}}